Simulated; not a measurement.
{"formula": "Li2EuSiSe4", "space_group": "I-42m", "property": "Mössbauer parameters", "of": {"nucleus": "151Eu"}, "method": {"name": "r²SCAN", "program": "dft", "known_error": "In our tests its isomer shifts missed 26 measured ones by 1.3 mm/s on average, of a range of 14."}, "notes": ["The parameters are for atoms at rest. Velocities are for the γ ray of 21.54 keV. The coupling is eQVzz, for the ground level's tabulated quadrupole moment Q of +903 mb (Stone, IAEA, INDC(NDS)-0833, 2021).", "The isomer shift is against EuF₃, from the density at the nucleus by a straight line that is fitted to the measured shifts of 26 sites. It spreads the shifts of Eu(II) about half as widely again as they are measured. For Eu(III) it has held only in oxides and a fluoride. Beside Cl and Br, r²SCAN left that ion partly divalent, and its shift 4 mm/s too low. We haven't compared this nucleus's calculated couplings with measured ones.", "Spin–orbit coupling is left out, which can move the gradients at and beside Eu. In our tests it moved some heavy elements' by next to nothing, and Bi's in Bi₂Se₃ by over half.", "The gradients are those of the magnetic state, whose order, uneven filling of the orbitals or slight distortion can give a site a gradient or an asymmetry that the structure's symmetry forbids.", "The line was fitted to shifts from −13.6 to +0.8 mm/s, so one outside that range may be further off.", "The remaining notes are on the crystal's structure and ground state.", "r²SCAN can make the volume of a compound of divalent Eu 5% too small.", "r²SCAN puts europium's filled 4f states too high, so the real gap may be much wider than r²SCAN's.", "r²SCAN can choose the wrong magnetic order, or give one to a crystal that really has none."], "structure": {"cell": {"a": 6.841, "c": 7.947}, "sites": [["Li", "4d", 0, 0.5, 0.25], ["Eu", "2a", 0, 0, 0], ["Si", "2b", 0, 0, 0.5], ["Se", "8i", 0.1938, 0.1938, 0.3376]], "relaxed_in": "r²SCAN", "starting_structure": "a calculated one, made by putting other elements into a structure from the Materials Project or the Crystallography Open Database and relaxing it with the learned potential PET-OMat"}, "values": {"sites": {"Eu": {"isomer_shift_mm_per_s": -13.9, "quadrupole_coupling_mm_per_s": -3.64, "Vzz_1e21_V_per_m2": -2.89, "asymmetry": 0, "Vzz_axis": "along c"}}}, "ground_state": {"method": "r²SCAN", "program": "dft", "energy_above_hull_meV_per_atom": 4, "magnetic_order": "antiferromagnetic"}, "notes_on_the_results": {"notes": ["No hyperfine field is given, since in our tests at Eu and Gd its contact part was 3 to 8 times the whole measured field."]}, "run_times": {"this_property": ["r²SCAN single point with electric field gradients (16 atoms, 96 k-points, spin-polarised): 66 s on 4 vCPUs (Intel Xeon)."]}}